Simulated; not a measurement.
{"material": "amorphous Hf₄₀Zr₃₆Al₂₄ oxynitride with 8% N", "family": "amorphous high-κ oxides", "design": {"base": "Hf", "second": "Al", "second_percent": 24, "third": "Zr", "third_percent": 36, "fourth": null, "fourth_percent": 0, "nitrogen": 8}, "nominal_atomic_percent": {"Al": 8.55, "Hf": 14.25, "N": 5.15, "O": 59.23, "Zr": 12.82}, "method": "The learned potential PET-MAD-S 1.6 cooled 6 melts of about 102 atoms (starting temperature 4300 to 4400 K) at 95 to 97 K/ps, with its pressure corrected to DFT's, to 45% of their starting temperature, and then to 300 K in a few ps. r²SCAN+rVV10 then relaxed each glass's atoms and volume at 0 K. Springs kept the hot anions from pairing. So fast a quench leaves more disorder than a real glass has, and the composition may really crystallise or unmix. VASP then calculated the cells in r²SCAN+rVV10 at one k-point, without spin. A cell counts as relaxed if no force is over 0.15 eV/Å. A learned potential proposes how the ions follow a strain or a field, and directions in which it slides are pinned. That can leave one cell's modulus a fifth too high. The moduli are Voigt's averages, an upper bound. Neighbours are counted within 1.32 times the cation's usual distance to its three nearest anions, and their means are over the cations. The mean bond length averages each kind of bond's median. The formation energy is from the elements' crystals and molecules, whose runs had their own cutoff and k-meshes, with no correction. The electrons' responses are plain r²SCAN's. The spectrum is of independent electrons on a finer mesh, with the empty bands raised by HSE06's shift. Tauc's line is fitted where α is 30,000 to 200,000 per cm, and no gap is given where it ends well below the cells' lowest transitions. The index is at 633 nm, from ε∞ in a finite field, with that spectrum's dispersion.", "check_against_measurements": {"summary": "Against measurements on dense films and bulk glasses of oxides and oxynitrides, this method's mean error, and its root-mean-square error in a change, were: density 1% low and 5% (45 cases); Young's modulus 18% low and 21% (29 cases); index 1% high and 3% (34 cases); dielectric constant κ 3% low and 37% (76 cases); Tauc gap 13% low and 23% (31 cases, and 1 with no value). Over amorphous materials of all sorts, they were 1% high and 2% for 50 bond lengths, and 1% high and 13% for 53 coordination numbers. No formation energy or thermal conductivity was compared.", "properties": {"density": {"bar": "met", "least_change_taken_as_resolved": "12%"}, "Young's modulus": {"bar": "missed, with an error in a change of 21% (23% among films), against a bar of 11% and 64% for predicting no change", "least_change_taken_as_resolved": "26%"}, "refractive index": {"bar": "missed, with an error in a change of 4.1% among films, against a bar of 3.5% and 19% for predicting no change", "least_change_taken_as_resolved": "7%"}, "dielectric constant κ": {"bar": "missed, with an error in a change of 37% (45% among films), against a bar of 15% and 90% for predicting no change", "least_change_taken_as_resolved": "57%"}, "Tauc gap": {"bar": "missed, with an error in a change of 23%, against a bar of 9% and 39% for predicting no change", "least_change_taken_as_resolved": "26%"}, "mean bond length": {"bar": "missed, with an error in a change of 2.7% among films, against a bar of 2% and 22% for predicting no change", "least_change_taken_as_resolved": "4%"}, "mean coordination number": {"bar": "missed, with an error in a change of 13% (15% among films), against a bar of 10% and 69% for predicting no change", "least_change_taken_as_resolved": "17%"}}}, "known_limit": "In the comparison with measurements, five of nine films with much La or Zr had a calculated κ of 1.6 to 1.8 times the measured one, though two of LaLuO₃ had a third too little. So a rise in κ that comes from adding either may not be real.", "density_g_per_cm3": {"mean": 6.79, "standard_error": 0.053, "cells": 6}, "youngs_modulus_gpa": {"mean": 153.74, "standard_error": 5.151, "cells": 6}, "refractive_index": {"mean": 2.108, "standard_error": 0.01, "cells": 4}, "static_dielectric_constant": {"mean": 18.266, "standard_error": 0.932, "cells": 4}, "tauc_gap_ev": {"mean": 4.145, "standard_error": 0.102, "cells": 4}, "mean_coordination": {"mean": 6.032, "standard_error": 0.036, "cells": 6}, "mean_bond_length_angstrom": {"mean": 2.072, "standard_error": 0.003, "cells": 6}, "formation_energy_ev_per_atom": {"mean": -3.411, "standard_error": 0.008, "cells": 6}, "reuss_lower_bound_on_youngs_modulus_gpa": 132.994, "neighbours": {"Al": {"N": {"number": 0.302, "median_distance_angstrom": 1.898}, "O": {"number": 4.434, "median_distance_angstrom": 1.821}}, "Hf": {"N": {"number": 0.593, "median_distance_angstrom": 2.157}, "O": {"number": 5.884, "median_distance_angstrom": 2.113}}, "N": {"Al": {"number": 0.516, "median_distance_angstrom": 1.898}, "Hf": {"number": 1.645, "median_distance_angstrom": 2.157}, "Zr": {"number": 1.742, "median_distance_angstrom": 2.191}}, "O": {"Al": {"number": 0.651, "median_distance_angstrom": 1.821}, "Hf": {"number": 1.402, "median_distance_angstrom": 2.113}, "Zr": {"number": 1.238, "median_distance_angstrom": 2.142}}, "Zr": {"N": {"number": 0.692, "median_distance_angstrom": 2.191}, "O": {"number": 5.731, "median_distance_angstrom": 2.142}}}, "spectrum": {"note": "Near and below the gap it includes the defect states that so fast a quench leaves.", "photon_energy_ev": [3.1, 3.6, 4.1, 4.6, 5.1, 5.6, 6.1, 6.6, 7.1], "epsilon_2": [0.0, 0.0, 0.017, 0.198, 0.607, 1.222, 2.042, 3.061, 3.957]}, "notes_on_the_results": {"remarks": ["HSE06's highest filled and lowest empty levels at Γ, which may be a defect's, lie 3.85, 4.64, 4.41, 3.99 eV apart in the cells. It puts the six levels on each side of the gap 0.99 eV further apart, on average, than r²SCAN does.", "Tauc's line is fitted to the cells' mean r²SCAN spectrum of independent electrons, raised by that much, where α is 30,000 to 200,000 cm⁻¹. α first reaches 10,000 cm⁻¹ at 4.40 eV and 100,000 cm⁻¹ at 5.30 eV.", "The cells' own indices are 2.094, 2.111, 2.093, 2.135, and those cells' mean density is 6.738 g/cm³."]}, "run_times": ["melt and quench on the learned potential PET-MAD-S 1.6 (with VASP's single points, to correct its pressure), 6 runs (101 to 104 atoms): 4,802 to 6,524 s each on 4 vCPUs (Intel Xeon).", "r²SCAN+rVV10 relaxation in VASP, 6 runs (101 to 104 atoms): 328 to 725 s each on 16 vCPUs (AMD EPYC, Intel Xeon).", "r²SCAN response to a field in VASP, 4 runs (101 atoms): 1,396 to 2,074 s each on 16 vCPUs (AMD EPYC, Intel Xeon).", "r²SCAN+rVV10 force constants in VASP, 4 runs (101 atoms): 664 to 1,002 s each on 16 vCPUs (AMD EPYC, Intel Xeon).", "r²SCAN+rVV10 elastic constants in VASP, 6 runs (101 to 104 atoms): 1,076 to 1,595 s each on 16 vCPUs (AMD EPYC, Intel Xeon).", "HSE06 levels in VASP, 4 runs (101 atoms): 235 to 324 s each on 16 vCPUs (AMD EPYC).", "r²SCAN optical spectrum in VASP, 4 runs (101 atoms): 491 to 1,123 s each on 16 vCPUs (AMD EPYC, Intel Xeon)."]}